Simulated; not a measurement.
{"formula": "Sr2In7Ga", "space_group": "P-4m2", "property": "orbital make-up of the electronic states", "method": {"name": "r²SCAN, with Löwdin's projections of the states", "program": "our DFT code", "known_error": "In our tests on 61 crystals, our DFT code and VASP agreed within 0.05 eV on a centre and 1 point on a share nine times in ten, but another choice of orbitals often changes a share by 10 to 60% of itself, and typically moves a centre by 0.1 eV, or by 0.3 for an early metal's d and 0.7 for a metal's p."}, "notes": ["Our DFT code projects the states on free atoms' orbitals, made orthogonal by Löwdin's method, and our own script averages over energy, so counts and shares are approximate.", "A shell's centre is the mean energy of the middle 80% of its filled states, over all its element's atoms, and its marks are the means around their 10% and 90% points. Its count includes its share of the bonds, so a formally empty shell has one too.", "Energies are from the Fermi level, and states are counted down to −17 eV. A shell may have gaps between its marks, so its centre is a mean and needn't be a level. Weight in a distant band can pull a mark far out, and the centre too.", "Densities of states are of both spins, and are converged to about 5%, except beside narrow peaks and in dips. Those at the Fermi level are averaged over about 0.1 eV, so beside a steep edge they take in its tail.", "The rest of the states lies in shells that aren't named, such as most elements' outer s, or in no orbital, as between the atoms. Most metals' empty p shells aren't projected on, so their neighbours' counts and shares take in part of that weight.", "The empty d shell of Sr is projected on for the shares, and not for the counts.", "The d shell of Sr is wide enough to take in part of the neighbours' states, so its weight at the Fermi level can be too high.", "These states are calculated without spin–orbit coupling, which would split In 5p."], "structure": {"cell": {"a": 4.863, "c": 11.99}, "sites": [["Sr", "2g", 0, 0.5, 0.2581], ["In", "1a", 0, 0, 0], ["In", "1b", 0.5, 0.5, 0], ["In", "1c", 0.5, 0.5, 0.5], ["In", "2g", 0, 0.5, 0.6281], ["In", "2g", 0, 0.5, 0.8607], ["Ga", "1d", 0, 0, 0.5]], "relaxed_in": "r²SCAN", "starting_structure": "a calculated one from the Alexandria database"}, "values": {"filled_shells": {"In 5s": {"electrons_per_atom": 1.1, "centre_eV": -5.99, "lower_mark_eV": -8.9, "upper_mark_eV": -2.2}, "In 5p": {"electrons_per_atom": 2.3, "centre_eV": -3.11, "lower_mark_eV": -7.4, "upper_mark_eV": -0.8}, "Ga 4s": {"electrons_per_atom": 1.3, "centre_eV": -5.77, "lower_mark_eV": -9.0, "upper_mark_eV": -1.3}, "Ga 4p": {"electrons_per_atom": 2.1, "centre_eV": -3.07, "lower_mark_eV": -7.5, "upper_mark_eV": -0.7}}, "states_at_the_fermi_level_per_eV_per_atom": 0.22, "mean_states_per_eV_per_atom_in_ranges_from_the_fermi_level": {"−1.5 to 0 eV": 0.36, "−0.3 to 0 eV": 0.21, "0 to 0.3 eV": 0.23, "0 to 1.5 eV": 0.45}, "shares_at_the_fermi_level_percent": {"In 5p": 58, "Sr 4d": 14, "In 5s": 13, "Ga 4p": 8, "Ga 4s": 3, "the rest": 3}, "states_at_the_fermi_level_per_eV_per_atom_of_its_element": {"Sr 4d": 0.16, "In 5s": 0.042, "In 5p": 0.18, "Ga 4s": 0.064, "Ga 4p": 0.17}}, "ground_state": {"method": "r²SCAN", "program": "our DFT code", "energy_above_hull_meV_per_atom": 21, "magnetic_order": "none"}, "notes_on_the_results": {"notes": ["Within 1.5 eV of the Fermi level the density of states, per eV and atom and averaged over about 0.1 eV, is highest (0.71) at +0.85 eV. Within 1.5 eV of the Fermi level it is lowest (0.19) at −0.10 eV."]}, "run_times": {"this_property": ["Our DFT code, r²SCAN single point with density of states, 2 runs (10 atoms, 147 k-points, 1,176-point k-mesh for the density of states): 35 s each on 16 vCPUs (AMD EPYC).", "Of these, the runs added for the analysis of the shells (methods run: r²SCAN) used 9.3 vCPU-minutes.", "Of these, the runs added for the analysis of the Fermi level (methods run: r²SCAN) used 9.3 vCPU-minutes.", "A calculation may also rest on runs that weren't added for it."]}}